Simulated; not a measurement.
{"formula": "Hf3PN6", "space_group": "Cmc2_1", "property": "orbital make-up of the electronic states", "method": {"name": "r²SCAN, with Löwdin's projections of the states", "program": "our DFT code", "known_error": "In our tests on 61 crystals, our DFT code and VASP agreed within 0.05 eV on a centre and 1 point on a share nine times in ten, but another choice of orbitals often changes a share by 10 to 60% of itself, and typically moves a centre by 0.1 eV, or by 0.3 for an early metal's d and 0.7 for a metal's p."}, "notes": ["Our DFT code projects the states on free atoms' orbitals, made orthogonal by Löwdin's method, and our own script averages over energy, so counts and shares are approximate.", "A shell's centre is the mean energy of the middle 80% of its filled states, over all its element's atoms, and its marks are the means around their 10% and 90% points. Its count includes its share of the bonds, so a formally empty shell has one too.", "What a shell has below the lowest energy that is counted, as in the 2s bands of N, O and F, is left out, so its count can be short.", "Energies are from the Fermi level, and states are counted down to −12 eV. A shell may have gaps between its marks, so its centre is a mean and needn't be a level. Weight in a distant band can pull a mark far out, and the centre too.", "Densities of states are of both spins, and are converged to about 5%, except beside narrow peaks and in dips. Those at the Fermi level are averaged over about 0.1 eV, so beside a steep edge they take in its tail.", "The rest of the states lies in shells that aren't named, such as most elements' outer s, or in no orbital, as between the atoms. Most metals' empty p shells aren't projected on, so their neighbours' counts and shares take in part of that weight.", "These states are calculated without spin–orbit coupling, which would split Hf 5d."], "values": {"filled_shells": {"Hf 5d": {"electrons_per_atom": 1.9, "centre_eV": -3.5, "lower_mark_eV": -6.2, "upper_mark_eV": -1.3}, "P 3p": {"electrons_per_atom": 1.1, "centre_eV": -5.37, "lower_mark_eV": -6.4, "upper_mark_eV": -2.9}, "N 2p": {"electrons_per_atom": 4.2, "centre_eV": -2.93, "lower_mark_eV": -6.0, "upper_mark_eV": -0.7}}, "states_at_the_fermi_level_per_eV_per_atom": 0.086, "mean_states_per_eV_per_atom_in_ranges_from_the_fermi_level": {"−1.5 to 0 eV": 0.47, "−0.3 to 0 eV": 0.14, "0 to 0.3 eV": 0.082, "0 to 1.5 eV": 0.067}, "shares_at_the_fermi_level_percent": {"N 2p": 84, "Hf 5d": 11, "the rest": 4}, "states_at_the_fermi_level_per_eV_per_atom_of_its_element": {"Hf 5d": 0.033, "P 3p": 0.003, "N 2p": 0.12}}, "structure": {"cell": {"a": 8.611, "b": 10.758, "c": 4.886}, "sites": [["Hf", "4a", 0, 0.1068, 0], ["Hf", "8b", 0.187, 0.392, 0.0475], ["P", "4a", 0, 0.3035, 0.5927], ["N", "4a", 0, 0.2891, 0.2629], ["N", "4a", 0, 0.4467, 0.7186], ["N", "8b", 0.1514, 0.2392, 0.7415], ["N", "8b", 0.1604, 0.0121, 0.2845]], "relaxed_in": "r²SCAN", "starting_structure": "a calculated one from the Alexandria database"}, "ground_state": {"method": "r²SCAN", "program": "our DFT code", "energy_above_hull_meV_per_atom": 74, "magnetic_order": "none"}, "notes_on_the_results": {"notes": ["Within 1.5 eV of the Fermi level the density of states, per eV and atom and averaged over about 0.1 eV, is highest (0.65) at −0.55 eV. Within 1.5 eV of the Fermi level it is lowest (0.000) at the upper end of that range."]}, "run_times": {"this_property": ["Our DFT code, r²SCAN single point with density of states (20 atoms, 252 k-points, 1,400-point k-mesh for the density of states): 88 s on 16 vCPUs (AMD EPYC)."]}}